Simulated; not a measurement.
{"formula": "Ca2HoTaO6", "space_group": "P2_1/c", "property": "infrared spectrum", "method": {"name": "r²SCAN, from the harmonic vibrations at Γ and the Born charges", "program": "our DFT code", "known_error": "In our tests of r²SCAN on 200 measured infrared and Raman lines of 41 crystals, half of the frequencies were within 1.6% and nine in ten within 7%, soft ones worst, but no intensity was compared with a measurement; none of those tests used our PAW files with 4f in the core."}, "notes": ["By symmetry, the optical modes are 12Ag + 12Bg, seen in Raman spectra alone; and 17Au + 16Bu, seen in infrared spectra alone.", "Only a few kinds of bond are examined in naming a mode's motion, so it may also stretch others.", "The lines are at their harmonic, transverse frequencies. Stability away from Γ wasn't calculated. Intensities are areas, averaged over directions and for a mole of the formula as it's written. A relative one has the largest as 100, and is null where symmetry forbids the line. Brackets give the direction of the field that is absorbed. Only the main shares of the kinetic energy are given.", "The values leave out spin–orbit coupling.", "The remaining notes are on the crystal's structure and ground state.", "Ho is calculated as trivalent, with its 4f electrons held in the core, so their moment and levels are left out. Its PAW file is pslibrary's, regenerated with an added f projector that was set by agreement with VASP.", "The gap in r²SCAN is usually too narrow, but the 4f levels that are left out, above all Pr's and Tb's, can really lie inside a wide gap, and make the real one narrower still.", "The ground state's values with spin–orbit coupling are our DFT code's without it, plus the changes that VASP finds in r²SCAN, since our DFT code can't add it with our PAW files that hold 4f electrons in the core."], "caution": "Some of these results are doubtful; see the notes after them.", "structure": {"cell": {"a": 5.575, "b": 5.8, "c": 9.77, "beta": 124.72}, "sites": [["Ca", "4e", 0.2617, 0.0538, 0.7469], ["Ho", "2a", 0, 0, 0], ["Ta", "2d", 0.5, 0, 0.5], ["O", "4e", 0.1541, 0.0468, 0.2659], ["O", "4e", 0.2649, 0.6847, 0.0544], ["O", "4e", 0.3849, 0.2145, 0.0646]], "relaxed_in": "r²SCAN", "starting_structure": "a calculated one from the Materials Project"}, "values": {"infrared_active_lines": 33, "strongest_line_cm-1": 269, "its_intensity_km_per_mol": 1439, "total_intensity_km_per_mol": 10836, "highest_polar_longitudinal_frequency_cm-1": 718, "lines": [{"frequency_cm-1": 76, "symmetry": "Bu (⊥ b)", "relative_intensity": 20, "raman_active": false, "kinetic_energy": "O 37%, Ho 31%, Ta 24%"}, {"frequency_cm-1": 81, "symmetry": "Au (∥ b)", "relative_intensity": 0, "raman_active": false, "kinetic_energy": "Ta 45%, Ho 28%, O 22%"}, {"frequency_cm-1": 99, "symmetry": "Au (∥ b)", "relative_intensity": 2, "raman_active": false, "kinetic_energy": "Ho 53%, Ta 26%"}, {"frequency_cm-1": 107, "symmetry": "Au (∥ b)", "relative_intensity": 3, "raman_active": false, "kinetic_energy": "Ho 50%, Ta 28%"}, {"frequency_cm-1": 115, "symmetry": "Bu (⊥ b)", "relative_intensity": 2, "raman_active": false, "kinetic_energy": "Ca 33%, Ho 31%, Ta 27%"}, {"frequency_cm-1": 120, "symmetry": "Bu (⊥ b)", "relative_intensity": 26, "raman_active": false, "kinetic_energy": "Ca 31%, Ta 24%, O 23%"}, {"frequency_cm-1": 136, "symmetry": "Ag", "relative_intensity": null, "raman_active": true, "kinetic_energy": "O 55%, Ca 45%"}, {"frequency_cm-1": 151, "symmetry": "Ag", "relative_intensity": null, "raman_active": true, "kinetic_energy": "Ca 52%, O 48%"}, {"frequency_cm-1": 157, "symmetry": "Au (∥ b)", "relative_intensity": 9, "raman_active": false, "kinetic_energy": "Ho 33%, Ta 31%, O 24%"}, {"frequency_cm-1": 159, "symmetry": "Au (∥ b)", "relative_intensity": 4, "raman_active": false, "kinetic_energy": "Ca 60%"}, {"frequency_cm-1": 161, "symmetry": "Bg", "relative_intensity": null, "raman_active": true, "kinetic_energy": "O 67%, Ca 33%"}, {"frequency_cm-1": 164, "symmetry": "Bu (⊥ b)", "relative_intensity": 26, "raman_active": false, "kinetic_energy": "Ho 54%, Ta 26%, O 18%"}, {"frequency_cm-1": 172, "symmetry": "Bu (⊥ b)", "relative_intensity": 13, "raman_active": false, "kinetic_energy": "Ho 53%, Ca 19%, Ta 19%"}, {"frequency_cm-1": 180, "symmetry": "Au (∥ b)", "relative_intensity": 0, "raman_active": false, "kinetic_energy": "O 48%, Ho 31%"}, {"frequency_cm-1": 181, "symmetry": "Bu (⊥ b)", "relative_intensity": 49, "raman_active": false, "kinetic_energy": "O 49%, Ca 41%"}, {"frequency_cm-1": 190, "symmetry": "Ag", "relative_intensity": null, "raman_active": true, "kinetic_energy": "Ca 94%"}, {"frequency_cm-1": 192, "symmetry": "Au (∥ b)", "relative_intensity": 6, "raman_active": false, "kinetic_energy": "Ca 45%, O 29%, Ho 25%"}, {"frequency_cm-1": 197, "symmetry": "Bg", "relative_intensity": null, "raman_active": true, "kinetic_energy": "Ca 80%, O 20%"}, {"frequency_cm-1": 206, "symmetry": "Au (∥ b)", "relative_intensity": 9, "raman_active": false, "kinetic_energy": "Ca 42%, Ta 33%, O 17%"}, {"frequency_cm-1": 217, "symmetry": "Bg", "relative_intensity": null, "raman_active": true, "kinetic_energy": "Ca 56%, O 44%"}, {"frequency_cm-1": 224, "symmetry": "Bg", "relative_intensity": null, "raman_active": true, "kinetic_energy": "Ca 54%, O 46%"}, {"frequency_cm-1": 235, "symmetry": "Bu (⊥ b)", "relative_intensity": 6, "raman_active": false, "kinetic_energy": "Ca 44%, Ta 24%, O 18%"}, {"frequency_cm-1": 248, "symmetry": "Au (∥ b)", "relative_intensity": 0, "raman_active": false, "kinetic_energy": "O 76%"}, {"frequency_cm-1": 252, "symmetry": "Bg", "relative_intensity": null, "raman_active": true, "kinetic_energy": "O 52%, Ca 48%"}, {"frequency_cm-1": 257, "symmetry": "Bu (⊥ b)", "relative_intensity": 21, "raman_active": false, "kinetic_energy": "O 42%, Ta 32%, Ca 20%"}, {"frequency_cm-1": 263, "symmetry": "Ag", "relative_intensity": null, "raman_active": true, "kinetic_energy": "Ca 72%, O 28%"}, {"frequency_cm-1": 267, "symmetry": "Ag", "relative_intensity": null, "raman_active": true, "kinetic_energy": "O 74%, Ca 26%"}, {"frequency_cm-1": 269, "symmetry": "Au (∥ b)", "relative_intensity": 100, "raman_active": false, "kinetic_energy": "O 63%, Ta 18%"}, {"frequency_cm-1": 276, "symmetry": "Bu (⊥ b)", "relative_intensity": 10, "raman_active": false, "kinetic_energy": "O 47%, Ca 32%, Ta 18%"}, {"frequency_cm-1": 292, "symmetry": "Au (∥ b)", "relative_intensity": 22, "raman_active": false, "kinetic_energy": "O 42%, Ca 33%, Ta 16%"}, {"frequency_cm-1": 317, "symmetry": "Au (∥ b)", "relative_intensity": 5, "raman_active": false, "kinetic_energy": "O 76%"}, {"frequency_cm-1": 319, "symmetry": "Bu (⊥ b)", "relative_intensity": 70, "raman_active": false, "kinetic_energy": "O 79%"}, {"frequency_cm-1": 321, "symmetry": "Bg", "relative_intensity": null, "raman_active": true, "kinetic_energy": "O 81%, Ca 19%"}, {"frequency_cm-1": 327, "symmetry": "Ag", "relative_intensity": null, "raman_active": true, "kinetic_energy": "O 92%"}, {"frequency_cm-1": 332, "symmetry": "Bu (⊥ b)", "relative_intensity": 65, "raman_active": false, "kinetic_energy": "O 67%, Ca 17%"}, {"frequency_cm-1": 355, "symmetry": "Bu (⊥ b)", "relative_intensity": 51, "raman_active": false, "kinetic_energy": "O 85%"}, {"frequency_cm-1": 383, "symmetry": "Ag", "relative_intensity": null, "raman_active": true, "kinetic_energy": "O 97%"}, {"frequency_cm-1": 384, "symmetry": "Au (∥ b)", "relative_intensity": 10, "raman_active": false, "kinetic_energy": "O 77%"}, {"frequency_cm-1": 402, "symmetry": "Bu (⊥ b)", "relative_intensity": 1, "raman_active": false, "kinetic_energy": "O 85%"}, {"frequency_cm-1": 405, "symmetry": "Bg", "relative_intensity": null, "raman_active": true, "kinetic_energy": "O 95%"}, {"frequency_cm-1": 440, "symmetry": "Bg", "relative_intensity": null, "raman_active": true, "kinetic_energy": "O 98%"}, {"frequency_cm-1": 442, "symmetry": "Ag", "relative_intensity": null, "raman_active": true, "kinetic_energy": "O 100%"}, {"frequency_cm-1": 448, "symmetry": "Ag", "relative_intensity": null, "raman_active": true, "kinetic_energy": "O 100%"}, {"frequency_cm-1": 452, "symmetry": "Au (∥ b)", "relative_intensity": 2, "raman_active": false, "kinetic_energy": "O 91%"}, {"frequency_cm-1": 479, "symmetry": "Bg", "relative_intensity": null, "raman_active": true, "kinetic_energy": "O 100%"}, {"frequency_cm-1": 496, "symmetry": "Bu (⊥ b)", "relative_intensity": 21, "raman_active": false, "kinetic_energy": "O 99%", "motion": "stretches Ta–O"}, {"frequency_cm-1": 507, "symmetry": "Au (∥ b)", "relative_intensity": 81, "raman_active": false, "kinetic_energy": "O 97%", "motion": "stretches Ta–O"}, {"frequency_cm-1": 508, "symmetry": "Au (∥ b)", "relative_intensity": 2, "raman_active": false, "kinetic_energy": "O 95%", "motion": "stretches Ta–O"}, {"frequency_cm-1": 516, "symmetry": "Bu (⊥ b)", "relative_intensity": 53, "raman_active": false, "kinetic_energy": "O 98%", "motion": "stretches Ta–O"}, {"frequency_cm-1": 542, "symmetry": "Au (∥ b)", "relative_intensity": 6, "raman_active": false, "kinetic_energy": "O 97%", "motion": "stretches Ta–O"}, {"frequency_cm-1": 542, "symmetry": "Bu (⊥ b)", "relative_intensity": 61, "raman_active": false, "kinetic_energy": "O 98%", "motion": "stretches Ta–O"}, {"frequency_cm-1": 571, "symmetry": "Ag", "relative_intensity": null, "raman_active": true, "kinetic_energy": "O 100%", "motion": "stretches Ta–O"}, {"frequency_cm-1": 588, "symmetry": "Bg", "relative_intensity": null, "raman_active": true, "kinetic_energy": "O 100%", "motion": "stretches Ta–O"}, {"frequency_cm-1": 593, "symmetry": "Ag", "relative_intensity": null, "raman_active": true, "kinetic_energy": "O 100%", "motion": "stretches Ta–O"}, {"frequency_cm-1": 701, "symmetry": "Bg", "relative_intensity": null, "raman_active": true, "kinetic_energy": "O 98%", "motion": "stretches Ta–O"}, {"frequency_cm-1": 787, "symmetry": "Bg", "relative_intensity": null, "raman_active": true, "kinetic_energy": "O 100%", "motion": "stretches Ta–O"}, {"frequency_cm-1": 794, "symmetry": "Ag", "relative_intensity": null, "raman_active": true, "kinetic_energy": "O 100%", "motion": "stretches Ta–O"}]}, "ground_state": {"method": "r²SCAN", "program": "our DFT code", "energy_above_hull_meV_per_atom": 0, "magnetic_order_without_4f_moments": "none"}, "notes_on_the_results": {"notes": ["The second strongest line, at 507 cm⁻¹, is 81% as strong as the strongest, so a small error could make them change places.", "The Born charges, as means over directions and each element's atoms, are 2.41 for Ca, 4.37 for Ho, 6.57 for Ta and −2.63 for O. A line's dipole needn't follow from the mean Born charges, since their principal values run from −4.26 to −1.71 for O.", "The remaining notes are on the crystal's structure and ground state.", "Learned potentials relaxed some other structures of this formula and put them higher, and DFT didn't calculate them, so one may still be lower."]}, "run_times": {"this_property": ["Our DFT code, r²SCAN DFPT Γ-point phonons, permittivity and Born charges with their ground state (20 atoms, 36 k-points, 144-point k-mesh for the field's response in a reduced basis): 8.3 min on 16 vCPUs (AMD EPYC)."]}}